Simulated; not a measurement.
{"formula": "MoS2", "space_group": "P6_3/mmc", "property": "point defect", "of": {"defect": "Ga on Mo's site"}, "method": {"name": "r²SCAN+rVV10 supercell at one k-point, searched from several starting structures in PBEsol, corrected for its size, and set against HSE06's band edges, with the energies of the states that are stable or nearly so from a larger supercell of 114 atoms", "program": "VASP 6.6.1, with our DFT code for the band edges and the permittivity, and pydefect 0.10.1 for the correction", "known_error": "This sort of defect wasn't checked systematically, but donors' levels deeper than 0.1 eV were 0.4 eV from measured ones on average, and anion vacancies' 0.6 eV; formation energies were 0.5 eV off for Schottky and Frenkel pairs, nearly all in halides, and a like calculation of neutral oxygen vacancies was 0.8 eV off; those tests had no larger supercell."}, "notes": ["Charges from +1 to −1 were calculated, in a supercell of 54 atoms whose images lie 9.5 Å apart. There, at one mean-value k-point, away from Γ, VASP relaxed eleven defect structures with PBEsol, and then, with r²SCAN+rVV10, the best at each charge that the defect held. A relaxation stops, often at its first step in the second functional, once it is predicted to gain under 4 meV more in the first or 8 meV in the second, and that gain is counted. One that runs out of steps may have up to 50 meV left. The size correction (after Kumagai and Oba) uses a static permittivity of 5.8 to 14.8 by axis."], "caution": "Some of these results are doubtful; see the notes after them.", "structure": {"cell": {"a": 3.173, "c": 12.435}, "sites": [["Mo", "2c", "1/3", "2/3", 0.25], ["S", "4f", "1/3", "2/3", 0.6249]], "relaxed_in": "r²SCAN+rVV10", "starting_structure": "a measured one from the Crystallography Open Database"}, "values": {"host_band_gap_eV": 1.47, "stable_charges": [0, -1], "further_charges_may_be_stable": true, "transition_levels": [{"charges": "0/-1", "above_valence_band_eV": 0.33, "below_conduction_band_eV": 1.14}], "formation_energy_with_fermi_level_at_valence_band_top_eV": {"+1": 4.18, "0": 3.96, "-1": 4.3}, "formation_energy_with_fermi_level_in_mid_gap_eV": null, "growth_for_these_energies": {"favours_the_defect": "most", "chemical_potentials_from_elements_at_0_K_eV": {"Ga": -2.04, "Mo": -2.97}, "in_equilibrium_with": ["elemental S", "solid Ga₂S₃ from the Materials Project"]}, "unpaired_electrons": {"0": 1, "-1": null}, "capture_of_a_carrier": {"charge_before": 0, "captures": "electron", "zero_phonon_line_eV": 1.14, "relaxation_energy_eV": 0.05, "mean_phonon_energy_meV": null, "huang_rhys_factor": null, "classical_barrier_to_nonradiative_capture_eV": null, "emission_peak_if_radiative_eV": 1.09, "emission_width_at_300_K_eV": 0.12}}, "ground_state": {"method": "r²SCAN+rVV10", "program": "our DFT code", "energy_above_hull_meV_per_atom": 0, "magnetic_order": "none"}, "notes_on_the_results": {"notes": ["Aligned by the mean electrostatic potential, HSE06's valence-band top lies 0.28 eV below r²SCAN+rVV10's, and its conduction-band bottom 0.18 eV above r²SCAN+rVV10's, whose gap is 1.02 eV with the supercell's settings. Unless it is said below, a deep level stays put while those edges move, so its depth changes by that edge's shift.", "With r²SCAN+rVV10, VASP also relaxed the states that are stable or nearly so in a larger supercell, of 114 atoms whose images lie 13.8 Å apart, and corrected them likewise. That changed their energies by +0.14 eV at +1, +0.07 eV at 0 and +0.03 eV at −1. The results include those changes, while the structures, the relaxation that follows a capture and any other state's energy are the first cell's. Counting from the valence-band top, the first cell alone gave (0/−1) at 0.37 eV.", "No positive state was found to be stable in the gap (though the crossing (+1/0) lies only 0.22 eV inside the valence band).", "At a charge of −1, with two unpaired electrons and 73% of the atoms' spin on four Mo, it has 6 S at 2.44 Å, where Mo had 6 S at 2.40 Å. At a charge of 0, with one unpaired electron and 56% of the atoms' spin on two Mo, it has 6 S at 2.45 Å, where Mo had 6 S at 2.40 Å.", "At a charge of 0 the defect can capture an electron from the conduction-band bottom, which frees 1.14 eV. The atoms then move, by 0.7 amu^½ Å in mass-weighted distance, and give 0.05 eV to phonons, so the emission peaks at 1.09 eV. They relax too little within the cell for the phonons' energy to be told from noise, but by a classical estimate the band is 0.12 eV wide at half its height at 300 K. As it came, that energy is 30 meV, for a Huang–Rhys factor of 1.6, which is only for information. The two states' parabolas cross 6.1 eV up, which is the classical barrier to capture without light. Any error in HSE06's gap passes into these energies. With so little relaxation the barrier can't be told from noise either. In our tests in GaN, this method's emission peaks were 0.15 to 0.9 eV too low.", "The spin isn't settled, since in the first supercell, with no unpaired electrons the charge of −1 lies only about 0.05 eV higher than with two.", "These numbers aren't settled, and are only for information. In mid-gap the formation energy came out at 3.56 eV.", "No charge more negative than −1 was calculated, though it may reach one, so a level may be missing, and the formation energy too high. This Ga has three valence electrons fewer than the Mo that it replaces, so the defect could take electrons as far as a charge of −3, and may well have further acceptor levels. Each charge's spin was chosen at a k-point that splits degenerate levels, and in PBEsol unless another came close there, so a higher one may be the true one. Only the nearest neighbours are listed, so longer bonds may be left out.", "The functionals r²SCAN+rVV10 and HSE06 agree that this defect can turn negative (an acceptor level), and that it is stable at a charge of 0 and −1. A level counts here however deep it is, and needn't dope the crystal. Further charges may be stable in each. The one level that can be compared is (0/−1): r²SCAN+rVV10 and HSE06 put it 22% and 23% of the way up their gaps, and differ by 1% of the gap. These results aren't independent: the hybrid starts from r²SCAN+rVV10's structures and spins and tries no other charge, and r²SCAN+rVV10 takes HSE06's band edges. The defect wasn't calculated in DD-RSH-CAM.", "Across a series of dopants on Mo's site in this crystal, r²SCAN+rVV10, HSE06 and DD-RSH-CAM agree on the trend of the levels that all three give as values. Among 20 dopants, 224 pairs of those levels have the same charges and lie at least 5% of the gap apart in some functional, and all three put 224 of these pairs in the same order. That leaves out any level that one of them doesn't settle, on which they may agree less. On whether a dopant can turn positive, negative, both or neither anywhere in the gap, they agree for 19 of the 20 whose stable charges all three give.", "The remaining notes are on the crystal's structure and ground state.", "At its size, the gap in r²SCAN+rVV10 is typically 20 to 40% too narrow, by our tests, and can be under half the real one."]}, "run_times": {"this_property": ["Our DFT code, r²SCAN single point, 2 runs (6 atoms): 4 s (98 k-points) and 9 s (432 k-points) on 4 vCPUs (Intel Xeon).", "Our DFT code, r²SCAN single point with band energies, 4 runs (6 atoms): from 7 s (98 k-points, bands at 8 k-points) to 11 s (98 k-points, bands at 79 k-points) on 4 vCPUs (Intel Xeon), summing to 34 s.", "Our DFT code, HSE06 single point with band energies (6 atoms, 243 k-points, bands at 4 k-points): 47 s on 16 vCPUs (Intel Xeon).", "Our DFT code, r²SCAN DFPT Γ-point phonons, permittivity and Born charges with their ground state (6 atoms, 243 k-points, further k-points of its own for the field's response): 12 s on 16 vCPUs (Intel Xeon).", "pydefect, finite-size charge corrections, 16 runs: 2 to 3 s each on 4 vCPUs (AMD EPYC), summing to 33 s.", "Its runs, timed or not, include those on the perfect crystal, and any on an element, but not those behind its hull of competing phases."]}}